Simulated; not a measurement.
{"formula": "Sc3P2Se", "space_group": "I4/mmm", "property": "plasma frequency and Fermi velocity", "method": {"name": "r²SCAN", "program": "The DFT code and BoltzTraP2 26.3.1", "known_error": "In our tests on 28 metals, its plasma frequencies missed the measured ones by 13% in the median and were mostly too high, most of all in the magnets Fe and FeSn, at 1.7 and 2.6 times the measured."}, "notes": ["BoltzTraP2 interpolated the bands from 387 irreducible k-points. The sums over the Fermi surface are at 300 K, without spin–orbit coupling. The plasma frequency is Drude's, unscreened. All electrons are taken to have one mean free path λ, which isn't calculated. Correlations that make electrons heavier are left out."], "caution": "The crystal's structure or ground state is in some doubt; see the notes after the results.", "structure": {"cell": {"a": 3.791, "c": 16.073}, "sites": [["Sc", "2a", 0, 0, 0], ["Sc", "4e", 0, 0, 0.3274], ["P", "4e", 0, 0, 0.1646], ["Se", "2b", 0, 0, 0.5]], "relaxed_in": "r²SCAN", "starting_structure": "a calculated one from the Alexandria database"}, "values": {"plasma_frequency_eV": 4.29, "rms_fermi_velocity_1e5_m_per_s": 7.1, "resistivity_times_mean_free_path_1e-16_ohm_m2": 19.2, "lowest_plasma_frequency_eV": 4.11, "highest_plasma_frequency_eV": 4.38, "resistivity_times_mean_free_path_along_best_axis_1e-16_ohm_m2": 18.5, "resistivity_times_mean_free_path_along_worst_axis_1e-16_ohm_m2": 20.9}, "ground_state": {"method": "r²SCAN", "program": "dft", "energy_above_hull_meV_per_atom": 36, "magnetic_order": "none"}, "notes_on_the_results": {"notes": ["The plasma frequency is 4.38 eV in the ab plane and 4.11 along c, with a root mean square of 4.29. On their own k-mesh, these sums have 0.27 states per eV and atom at the Fermi level.", "The resistivity times λ is 18.5 × 10⁻¹⁶ Ω m² in the ab plane and 20.9 along c, with a harmonic mean of 19.2.", "The remaining notes are on the crystal's structure and ground state.", "The crystal lies 36 meV per atom above another structure of this formula, one built by analogy with a form of Sc₃P₂Te, in space group P6_3/mmc."]}, "run_times": {"this_property": ["r²SCAN single point with band energies, 2 runs (6 atoms, 512 k-points): 16 s (bands at 65 k-points) and 23 s (bands at 161 k-points) on 4 vCPUs (Intel Xeon).", "r²SCAN single point with band energies, 3 runs (6 atoms, 512 k-points): from 10 s (bands at 387 k-points) to 15 s (bands at 320 k-points) on 16 vCPUs (Intel Xeon), summing to 37 s.", "BoltzTraP2, band interpolation and Boltzmann transport, 3 runs (6 atoms, 5 bands): from 5 s (65 irreducible k-points) to 5 s (387 irreducible k-points) on 4 vCPUs (AMD EPYC), summing to 15 s.", "Together these used 13 vCPU-minutes."]}}